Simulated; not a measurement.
{"formula": "Y4NiMn3O12", "space_group": "P-1", "property": "relaxed structure and formation energy", "method": {"name": "r²SCAN+U (U = 2.4 eV on Ni and 1.7 eV on Mn)", "program": "dft", "known_error": "On oxides and halides with a U in our tests, it missed measured formation enthalpies by 0.03 eV per atom and volumes by 1% on average. Its competing phases and elements may have used any of our builds. Put on one zero, their energies agreed within 0.13 meV per atom in nine of ten, but about one magnetic run in fifty ended in another state."}, "notes": ["A learned potential took the relaxation's first steps, and DFT finished it. No distortion of lower symmetry was looked for, except any that an order of spins or orbitals brings, so the crystal may be unstable against one.", "The hull is built from a list of measured and predicted phases of these elements, in the same method. Most of those were relaxed by a learned potential and then loosely by DFT, which in a few left the potential's cell as it was.", "The energies of the metals with a U, and of O₂, F₂ and Cl₂, each have a shift that is fitted to measured formation enthalpies.", "A label such as Y1 counts that element's sites, in the structure's order.", "The formation energy is relative to hcp Y (ferromagnetic in r²SCAN, unlike the real metal; the moments lower that metal by about 40 meV per Y atom), Ni's fitted energy, Mn's fitted energy and O₂'s fitted energy.", "Our list of phases has no other structure of this formula, so none was compared.", "The relaxed crystal is itself among the listed phases, one from the Materials Project.", "In our tests on oxides, the gap in r²SCAN with a U missed measured ones by 0.5 eV on average, and was about as often too wide as too narrow.", "r²SCAN+U can choose the wrong magnetic order, or give one to a crystal that really has none."], "caution": "Some of these results are doubtful; see the notes after them.", "structure": {"cell": {"a": 5.24, "b": 5.618, "c": 7.535, "alpha": 89.95, "beta": 90.64, "gamma": 90.61}, "sites": [["Y", "2i", 0.0197, 0.4227, 0.2454], ["Y", "2i", 0.4815, 0.9285, 0.2486], ["Ni", "1a", 0, 0, 0], ["Mn", "1b", 0, 0, 0.5], ["Mn", "1e", 0.5, 0.5, 0], ["Mn", "1h", 0.5, 0.5, 0.5], ["O", "2i", 0.1069, 0.966, 0.7441], ["O", "2i", 0.2038, 0.6857, 0.0519], ["O", "2i", 0.2059, 0.6799, 0.4424], ["O", "2i", 0.3037, 0.1874, 0.4464], ["O", "2i", 0.3188, 0.2084, 0.0573], ["O", "2i", 0.3882, 0.4617, 0.7591]], "relaxed_in": "r²SCAN+U (U = 2.4 eV on Ni and 1.7 eV on Mn)", "before_relaxation": {"source": "a calculated one from the Materials Project", "space_group": "P-1", "cell": {"a": 5.304, "b": 5.695, "c": 7.638, "alpha": 90.02, "beta": 90.51, "gamma": 90.74}, "sites": [["Y", "2i", 0.0203, 0.4212, 0.2456], ["Y", "2i", 0.4817, 0.9267, 0.2481], ["Ni", "1a", 0, 0, 0], ["Mn", "1b", 0, 0, 0.5], ["Mn", "1e", 0.5, 0.5, 0], ["Mn", "1h", 0.5, 0.5, 0.5], ["O", "2i", 0.1081, 0.9649, 0.7448], ["O", "2i", 0.201, 0.6849, 0.0535], ["O", "2i", 0.2031, 0.6777, 0.4409], ["O", "2i", 0.3056, 0.1855, 0.4446], ["O", "2i", 0.3204, 0.2048, 0.0573], ["O", "2i", 0.3852, 0.4603, 0.7587]]}}, "values": {"formation_energy_eV_per_atom": -2.949, "energy_above_hull_meV_per_atom": 8, "band_gap_eV": 0.46, "gap_is_direct": false, "least_direct_gap_eV": 0.62, "density_g_per_cm3": 5.77, "volume_Å3_per_atom": 11.09, "magnetic_order": "ferromagnetic", "kind_of_order_is_decided_in_this_method": true, "net_moment_μB_per_formula_unit": 13.0, "dimensions_of_bonding": 3, "is_polar": false, "nearest_neighbours_Å": {"Mn–O": 1.9, "Ni–O": 2.02, "Y–O": 2.23}, "neighbours": {"Y1 and Y2": "8 O at 2.23 to 2.70 Å [1 more O at 3.15 to 3.16 Å]", "Ni": "6 O (2 at 2.02, 2 at 2.07 and 2 at 2.11 Å) [NiO₆ octahedron]", "Mn1 and Mn3": "6 O at 1.90 to 2.15 Å [MnO₆ octahedron, uneven bonds]", "Mn2": "6 O (2 at 1.91, 2 at 1.92 and 2 at 1.94 Å) [MnO₆ octahedron]", "O1": "1 Mn at 1.93 Å, 1 Ni at 2.02 Å and 2 Y at 2.23 and 2.28 Å", "O2 and O5": "1 Mn at 1.92 to 1.94 Å, 1 Ni at 2.07 to 2.11 Å and 3 Y at 2.29 to 2.66 Å", "O3": "2 Mn at 1.90 and 2.15 Å and 3 Y (1 at 2.28, 1 at 2.48 and 1 at 2.70 Å)", "O4": "2 Mn at 1.94 and 2.06 Å (145° apart) and 3 Y (1 at 2.30, 1 at 2.50 and 1 at 2.63 Å)", "O6": "2 Mn at 1.91 and 2.06 Å and 2 Y at 2.24 and 2.30 Å"}, "shortest_distances_of_other_pairs_Å": {"Y–Ni": 3.01, "Y–Mn": 3.05, "Y–Y": 3.7, "Ni–Mn": 3.77, "Mn–Mn": 3.77}, "lowest_mixture_of_other_formulas": [{"formula": "YMnO3", "space_group": "P6_3cm", "share_of_atoms": 0.5, "formation_energy_eV_per_atom": -3.046, "structure_is_from": "the Materials Project"}, {"formula": "Y2NiMnO6", "space_group": "P2_1/c", "share_of_atoms": 0.5, "formation_energy_eV_per_atom": -2.868, "structure_is_from": "the Materials Project"}], "energy_above_that_mixture_meV_per_atom": 8}, "notes_on_the_results": {"notes": ["Through its 8 O, Y1 shares faces with 1 Ni and 1 Mn, edges with 4 Y and 4 Mn, and corners with 6 Y, 1 Ni and 1 Mn. Through its 8 O, Y2 shares faces with 2 Mn, edges with 4 Y, 2 Ni and 2 Mn, and corners with 6 Y and 2 Mn. Through its 6 O, Ni shares faces with 2 Y, edges with 4 Y, and corners with 2 Y and 6 Mn. Through its 6 O, Mn1 shares faces with 2 Y, edges with 4 Y, and corners with 2 Y, 2 Ni and 4 Mn (Mn–O–Mn 145°). Through its 6 O, Mn2 shares faces with 2 Y, edges with 4 Y, and corners with 2 Y, 4 Ni and 2 Mn (Mn–O–Mn 143°). Through its 6 O, Mn3 shares faces with 2 Y, edges with 4 Y, and corners with 2 Y and 6 Mn (Mn–O–Mn 143 to 145°).", "Occupations of the d shells' natural orbitals, out of 1 for each spin, with U = 1.7 eV on Mn and 2.4 eV on Ni: Ni, majority 1.00 × 2, 0.99, 0.98 × 2 and minority 0.99 × 3, 0.16, 0.14; Mn1, majority 1.00, 0.99 × 2, 0.94, 0.50 and minority 0.24, 0.16, 0.09, 0.07, 0.06; Mn2, majority 0.99 × 3, 0.56, 0.52 and minority 0.29 × 2, 0.13, 0.12, 0.11; Mn3, majority 1.00 × 2, 0.99, 0.93, 0.53 and minority 0.23, 0.16, 0.09, 0.08, 0.06.", "The electrons with a U may settle in several states, and this is the lowest that a search found in this cell.", "The band gap is indirect, from a point near k = (−0.36, 0.14, 0.45) to a point near k = (0.33, −0.33, 0.02). Both edges of the gap belong to the majority spin. The least direct gap within one spin lies at a point near k = (−0.31, 0.29, 0.06). Here k is in the reciprocal axes of the conventional cell."]}, "run_times": {"relaxation_and_ground_state": ["The learned potential PET-OMat, first guess at the structure, which DFT may not use (20 atoms): 17 s on 4 vCPUs (AMD EPYC).", "r²SCAN+U single point, 5 runs (20 atoms, spin-polarised): from 8 s (24 k-points, light settings) to 3.2 min (180 k-points) on 4 vCPUs, summing to 4.8 min.", "r²SCAN+U single point, 2 runs (spin-polarised): 4 s (20 atoms, 192 k-points) and 6 s (80 atoms, 48 k-points) on one H100 GPU.", "r²SCAN+U search for the lowest filling of the orbitals, 2 runs (20 atoms, 12 k-points, spin-polarised, light settings): 20 to 49 s each on 4 vCPUs (Intel Xeon 6975P-C).", "r²SCAN+U relaxation (20 atoms, 80 k-points, spin-polarised, 7 steps): 2.9 min on 4 vCPUs (Intel Xeon Platinum 8259CL).", "r²SCAN+U relaxation (80 atoms, 24 k-points, spin-polarised, 6 steps): 93 s on 16 vCPUs (AMD EPYC).", "r²SCAN+U single point, 39 runs (spin-polarised): from 12 s (20 atoms, 80 k-points, light settings) to 93 s (40 atoms, 96 k-points) on 16 vCPUs, summing to 25 min.", "r²SCAN+U relaxation, 3 runs (spin-polarised): from 32 s (20 atoms, 80 k-points, 7 steps) to 92 s (40 atoms, 50 k-points, 7 steps) on 16 vCPUs (AMD EPYC), summing to 3.1 min.", "r²SCAN+U single point with band energies, 3 runs (20 atoms, 192 k-points, spin-polarised): from 29 s (bands at 60 k-points) to 96 s (bands at 296 k-points) on 16 vCPUs (AMD EPYC), summing to 2.9 min.", "Together these used 9.2 vCPU-hours and 11 s of an H100."]}}